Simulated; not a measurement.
{"formula": "FrPb2F5", "space_group": "I4/mmm", "property": "one free layer's structure and bands, and the energy to peel it off the crystal", "method": {"name": "r²SCAN+rVV10, with HSE06 for the gap that is marked so", "program": "dft", "known_error": "In our tests its exfoliation energies lay within the wide scatter of measurements for three crystals and 35% under the one measurement for a fourth, the gaps of 11 monolayers were on average a fifth narrower than tunnelling spectra give on a substrate (which itself narrows them), and the ionisation energies of three dichalcogenides were within 0.15 eV of the usual values on a substrate, so that with the narrow gaps their affinities came out 0.4 to 0.6 eV too large, while wide-gap BN's ionisation energy was 1.5 eV too small. Those tests were all without HSE06."}, "notes": ["The layer's other figures leave out spin–orbit coupling.", "The shortest contact between the crystal's layers is F–F.", "The layer was relaxed with about 14 Å of vacuum between its images, keeping its symmetry, and wasn't tested for distortions or unstable vibrations. Its cell is converged to about 0.3% by its stress, with any steps made between relaxations in fixed cells.", "The space group and the ground state are the bulk crystal's, as are the sizes of the errors in the later notes, though their warnings about the method hold for the layer too.", "The remaining notes are on the crystal's structure and ground state.", "Nearly all the compounds of Fr from which the hull is built are copies of like elements' compounds, so a missing competing phase is likelier than usual.", "Without spin–orbit coupling, the gap in r²SCAN+rVV10 of a halide of Tl or Pb is typically about 10% too narrow.", "With spin–orbit coupling a gap in r²SCAN+rVV10 is usually too narrow, so it needn't be nearer the real one than the gap without."], "caution": "Some of these results are doubtful; see the notes after them.", "structure": {"free_layer": {"layer_group_in_its_standard_setting": "p4/mmm", "cell": {"a": 4.721, "b": 4.721, "gamma": 90.0}, "columns": ["element", "x", "y", "height_Å"], "atoms": [["Fr", 0.0, 0.0, 0.0], ["Pb", 0.5, 0.5, -2.312], ["Pb", 0.5, 0.5, 2.312], ["F", 0.0, 0.5, -1.973], ["F", 0.5, 0.0, -1.973], ["F", 0.5, 0.5, 0.0], ["F", 0.0, 0.5, 1.973], ["F", 0.5, 0.0, 1.973]], "relaxed_in": "r²SCAN+rVV10"}, "bulk_crystal": {"cell": {"a": 4.732, "c": 13.626}, "sites": [["Fr", "2a", 0, 0, 0], ["Pb", "4e", 0, 0, 0.3286], ["F", "2b", 0, 0, 0.5], ["F", "8g", 0, 0.5, 0.1432]], "relaxed_in": "r²SCAN+rVV10", "starting_structure": "a guess, made by putting other elements into another crystal's structure, with its cell estimated from like compounds, by learned potentials and a fit to DFT's volumes"}}, "values": {"exfoliation_energy_meV_per_Å2": 25.7, "exfoliation_energy_meV_per_atom": 72, "layer_band_gap_eV": 4.14, "layer_gap_is_direct": false, "layer_least_direct_gap_eV": 4.74, "layer_valence_top_at": "M", "layer_conduction_bottom_at": "Γ", "layer_band_gap_hse06_eV": 4.57, "layer_band_gap_with_spin_orbit_eV": 3.71, "layer_ionisation_energy_eV": 5.49, "layer_electron_affinity_eV": 1.36, "layer_magnetic_order": "none", "layer_thickness_between_outermost_nuclei_Å": 4.62, "layer_strain_when_freed_percent": -0.2, "layer_spacing_in_the_crystal_Å": 6.81, "shortest_contact_between_layers_Å": 2.91}, "ground_state": {"method": "r²SCAN+rVV10", "program": "dft", "energy_above_hull_meV_per_atom": 25, "magnetic_order": "none"}, "notes_on_the_results": {"notes": ["Where the edges lie is less sure than the gap, since other valleys may come close.", "In HSE06, by the DFT code, at the same positions and without spin–orbit coupling, the layer's gap is 4.57 eV, indirect by 0.86 eV. The crystal's gap in HSE06 is 4.73 eV.", "In the DFT code's r²SCAN+rVV10, the layer's gap is 3.71 eV with spin–orbit coupling and 4.14 eV without.", "The lowest empty level lies so near the vacuum's that it may be a diffuse state, which spreads out from the layer's faces. Its depth, and so the gap and the affinity, can depend much on the functional."]}, "run_times": {"this_property": ["r²SCAN+rVV10 single point, 5 runs (8 atoms): from 9 s (100 k-points) to 46 s (25 k-points, cell with vacuum) on 4 vCPUs, summing to 2.3 min.", "r²SCAN+rVV10 relaxation in a fixed cell, 3 runs (8 atoms, 25 k-points, cell with vacuum, 4 steps): 1.7 to 2.5 min each on 4 vCPUs (Intel Xeon), summing to 6.3 min.", "r²SCAN+rVV10 single point with band energies, 4 runs (8 atoms, 25 k-points, cell with vacuum): from 38 s (bands at 6 k-points) to 52 s (bands at 27 k-points) on 4 vCPUs (Intel Xeon), summing to 3.0 min.", "HSE06 single point (8 atoms, 16 k-points, cell with vacuum): 7 s on 16 vCPUs (Intel Xeon).", "HSE06 single point with band energies (8 atoms, 32 k-points, bands at 1 k-point): 8 s on 16 vCPUs (Intel Xeon).", "r²SCAN+rVV10+SOC single point with band energies, 2 runs (8 atoms, 18 k-points): 22 s (bands at 12 k-points) and 2.1 min (with a search for the band edges over many further k-points) on 16 vCPUs (AMD EPYC).", "Together these used 89 vCPU-minutes."]}}